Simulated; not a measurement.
{"formula": "La2Si2O7", "space_group": "P1", "property": "quasiparticle band gap", "method": {"name": "G₀W₀ from r²SCAN with the DFT code's correction for the incomplete basis and the self-energy's off-diagonal terms, without phonons or spin–orbit coupling, but for the values that name the coupling", "program": "The DFT code, with the basis correction and the off-diagonal terms from", "known_error": "In our tests on 3 compounds of La or Th, G₀W₀ from r²SCAN with the basis correction and the off-diagonal terms missed 3 measured band gaps by 0.4 eV on average (by 7% in the median) and by 0.6 at worst, and was always too wide. Spin–orbit coupling was included in those tests."}, "notes": ["For the gap with spin–orbit coupling, each band edge is moved as the coupling moves it in r²SCAN.", "Excitons absorb light below this gap: by some tens of meV in a covalent semiconductor, by up to several tenths of an eV in an oxide, and by 1 to 4 eV where molecular ions or separate groups, such as NO₂⁻ or VO₄³⁻, hold them.", "Coordinates of k are in the reciprocal axes of the conventional cell."], "caution": "The crystal's structure or ground state is in some doubt; see the notes after the results.", "values": {"band_gap_eV": 7.12, "gap_type": "indirect, but nearly direct", "valence_top_at": "zone-boundary point k = (0.5, 0.5, 0)", "conduction_bottom_at": "zone-boundary point k = (0.5, 0, 0)", "least_direct_gap_eV": 7.13, "least_direct_gap_at": "zone-boundary point k = (0.5, 0, 0)", "numerical_error_eV": 0.31, "quasiparticle_weight_at_valence_top": 0.79, "quasiparticle_weight_at_conduction_bottom": 0.82, "gap_between_the_same_states_in_r²SCAN_eV": 4.99, "gap_between_the_same_states_with_bare_exchange_eV": null, "band_gap_with_spin_orbit_eV": 7.12, "gap_type_with_spin_orbit": "direct, or nearly so", "valence_top_with_spin_orbit_at": "zone-boundary point k = (0.5, 0, 0)", "least_direct_gap_with_spin_orbit_eV": 7.12}, "structure": {"cell": {"a": 6.768, "b": 6.952, "c": 6.988, "alpha": 63.68, "beta": 88.03, "gamma": 88.82}, "sites": [["La", "1a", 0, 0, 0], ["La", "1a", 0.0624, 0.5271, 0.481], ["La", "1a", 0.3081, 0.003, 0.4921], ["La", "1a", 0.5745, 0.4412, 0.8538], ["Si", "1a", 0.1111, 0.4818, 0.9661], ["Si", "1a", 0.4614, 0.8725, 0.0539], ["Si", "1a", 0.5766, 0.4371, 0.3561], ["Si", "1a", 0.8082, 0.0183, 0.497], ["O", "1a", 0.0267, 0.6077, 0.0987], ["O", "1a", 0.2397, 0.6227, 0.7421], ["O", "1a", 0.2565, 0.2794, 0.0967], ["O", "1a", 0.3138, 0.9631, 0.857], ["O", "1a", 0.3205, 0.8202, 0.2652], ["O", "1a", 0.3667, 0.3552, 0.4779], ["O", "1a", 0.5556, 0.6257, 0.107], ["O", "1a", 0.6385, 0.0407, 0.01], ["O", "1a", 0.6437, 0.8488, 0.6441], ["O", "1a", 0.6755, 0.2317, 0.3233], ["O", "1a", 0.7085, 0.5079, 0.4982], ["O", "1a", 0.9316, 0.3906, 0.874], ["O", "1a", 0.9541, 0.9165, 0.3747], ["O", "1a", 0.9636, 0.1155, 0.6073]], "relaxed_in": "r²SCAN", "starting_structure": "a guess, made by putting other elements into another crystal's structure, and relaxing or resizing it with learned potentials"}, "ground_state": {"method": "r²SCAN", "program": "dft", "energy_above_hull_meV_per_atom": 18, "band_gap_eV": 4.99, "magnetic_order": "none"}, "notes_on_the_results": {"notes": ["Other k-points, in another valley or along a flat band, lie so near an edge in energy that whether the gap is direct is too close to tell. Taken at face value, the valence band is 0.01 eV lower at the zone-boundary point k = (0.5, 0, 0) than at the zone-boundary point k = (0.5, 0.5, 0), and the conduction band is 0.01 eV higher at Γ than at the zone-boundary point k = (0.5, 0, 0).", "On 27 k-points, with the screening and the empty bands cut off at 100 eV, G₀W₀'s gap is an unconverged 7.35 eV between the two states that form the edges with the basis correction, but before the bands mix. Extrapolating the mesh, from 8 and 27 points, changes that by 0.00 eV. The DFT code's own correction for the incomplete basis, taken from two further runs on that finer mesh, one without it and one with it and with the program's own choice of bands and screening cutoff, changes it by +0.20 eV. The self-energy's off-diagonal terms, which let the bands mix, are from one more run on that mesh, with more bands, and change the gap by −0.42 eV. An edge lies between the mesh's points, where the correction is interpolated. The numerical error is about ±0.31 eV, mostly from the basis. The basis's share of that error isn't measured for this crystal, but is taken as 40% of the correction, and at least 0.25 eV. That of the mixing is taken as 1% of the gap.", "An edge lies at a k-point that only the coarser mesh has, so the gap with bare exchange isn't given.", "r²SCAN can mix the empty f levels of La with the d levels, which the off-diagonal terms can undo.", "The weights Z, the gaps between the same states and any remark on the bands' order are for the states before they mix.", "The compact f levels of La converge very slowly with the basis in GW, so where they form a band edge, the gap rests on the DFT code's correction for that basis, and may be off by a few tenths of an eV.", "Spin–orbit coupling changes r²SCAN's gap by under 0.02 eV.", "The quasiparticle equation is linearised, but for the off-diagonal terms' effect, which is the difference between its roots with and without them. The weights Z are from the runs without the basis correction.", "The DFT code gives the quasiparticle levels and their correction for the basis, and our own scripts extrapolate them in k-points and interpolate them onto a denser mesh of k-points.", "The remaining notes are on the crystal's structure and ground state.", "The crystal lies 18 meV per atom above another structure of this formula, in space group P4_1."]}, "run_times": {"this_property": ["G₀W₀@r²SCAN quasiparticle energies with their ground state (22 atoms, 2×2×2 k-mesh, 741 bands, 100 eV screening cutoff): 97 s on 4 vCPUs (AMD EPYC).", "G₀W₀@r²SCAN quasiparticle energies with their ground state (22 atoms, 3×3×3 k-mesh, 741 bands, 100 eV screening cutoff): 1.7 min on 60 vCPUs (AMD EPYC).", "r²SCAN single point with band energies (22 atoms, 36 k-points, bands at 14 k-points): 10 s on 16 vCPUs (AMD EPYC).", "r²SCAN single point with band energies (22 atoms, 36 k-points, bands at 2 k-points): 21 s on 4 vCPUs (AMD EPYC).", "G₀W₀@r²SCAN quasiparticle energies without the basis correction, with their ground state (22 atoms, 3×3×3 k-mesh, 741 bands, 100 eV screening cutoff): 11 min on 4 vCPUs (Intel Xeon).", "G₀W₀@r²SCAN quasiparticle energies with the basis correction, with their ground state (22 atoms, 3×3×3 k-mesh, 539 bands, 100 eV screening cutoff): 9.4 min on 4 vCPUs (Intel Xeon).", "G₀W₀@r²SCAN quasiparticle energies with the basis correction and off-diagonal terms, with their ground state (22 atoms, 3×3×3 k-mesh, 655 bands, 100 eV screening cutoff): 39 min on 16 vCPUs (Intel Xeon).", "r²SCAN+SOC single point with band energies (22 atoms, 36 k-points, with a search for the band edges over many further k-points): 50 s on 16 vCPUs (AMD EPYC).", "Together these used 14 vCPU-hours."]}}